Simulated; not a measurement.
{"formula": "ScHf2Sn", "space_group": "Cmcm", "property": "electric field gradients and quadrupole couplings", "method": {"name": "r²SCAN", "program": "dft", "known_error": "In our tests on 74 crystals, 83 quadrupole couplings of various elements lay typically 10% from the measured ones, and within 25% four times in five, though small ones can be far off."}, "notes": ["The gradients are for atoms at rest. Vzz is the tensor's principal value of largest size. A coupling is the size of eQVzz/h, for the isotope's tabulated quadrupole moment Q (Stone, IAEA, INDC(NDS)-0833, 2021). A site's number counts its element's sites in the structure's order.", "Spin–orbit coupling is left out, which can move the gradients at and beside Hf and Sn. In our tests it moved some heavy elements' by next to nothing, and Bi's in Bi₂Se₃ by over half."], "caution": "Some of these results are doubtful; see the notes after them.", "structure": {"cell": {"a": 4.276, "b": 20.401, "c": 4.282}, "sites": [["Sc", "4c", 0, 0.1885, 0.25], ["Hf", "4c", 0, 0.553, 0.25], ["Hf", "4c", 0, 0.9446, 0.25], ["Sn", "4c", 0, 0.3344, 0.25]], "relaxed_in": "r²SCAN", "starting_structure": "a calculated one from the Alexandria database"}, "values": {"sites": {"Sc": {"Vzz_1e21_V_per_m2": -2.32, "asymmetry": 0.01, "Vzz_axis": "along b (towards a neighbouring Sn)", "isotope": "45Sc", "quadrupole_coupling_size_MHz": 12.3, "highest_NQR_line_MHz": 2.64}, "Hf1": {"Vzz_1e21_V_per_m2": -6.14, "asymmetry": 0.3, "isotope": "177Hf", "quadrupole_coupling_size_MHz": 500, "highest_NQR_line_MHz": 106}, "Hf2": {"Vzz_1e21_V_per_m2": -4.0, "asymmetry": 0.1, "isotope": "177Hf", "quadrupole_coupling_size_MHz": 326, "highest_NQR_line_MHz": 69.7}, "Sn": {"Vzz_1e21_V_per_m2": -2.94, "asymmetry": 0.35}}}, "ground_state": {"method": "r²SCAN", "program": "dft", "energy_above_hull_meV_per_atom": 0, "magnetic_order": "none"}, "notes_on_the_results": {"notes": ["At Hf1, Hf2 and Sn, a coarser mesh of k-points may change the gradient by up to a quarter, or by 0.04 × 10²¹ V/m² where it is small."]}, "run_times": {"this_property": ["r²SCAN single point with electric field gradients, 2 runs (8 atoms): 20 s (1,200 k-points) and 32 s (2,080 k-points) on 16 vCPUs (AMD EPYC)."]}}